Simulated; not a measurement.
{"formula": "CsRb2I2Br", "space_group": "I4/mmm", "property": "Bader charges", "method": {"name": "r²SCAN+rVV10, with Bader's analysis of the density", "program": "our DFT code", "known_error": "In our tests on over 100 crystals, our DFT code's and VASP's mean charges of an element differed by 0.01 e in the median, and by about 0.3 e at most, in perchlorates, where our DFT code's match a calculation with all the electrons."}, "notes": ["A Bader charge is not an oxidation state: in a salt it's usually smaller, and in an alloy it also counts how the atoms share the space.", "Our own script averages the atoms' charges, and gives any maximum of the density on a bond between two like atoms of a non-metal or metalloid to those atoms.", "The values leave out spin–orbit coupling.", "The remaining notes are on the crystal's structure and ground state.", "The gap of a halide in r²SCAN+rVV10 is typically 25 to 35% too narrow, by our tests.", "With spin–orbit coupling a gap in r²SCAN+rVV10 is usually too narrow, so it needn't be nearer the real one than the gap without."], "structure": {"cell": {"a": 5.139, "c": 21.857}, "sites": [["Cs", "2a", 0, 0, 0], ["Rb", "4e", 0, 0, 0.3389], ["I", "4e", 0, 0, 0.1717], ["Br", "2b", 0, 0, 0.5]], "relaxed_in": "r²SCAN+rVV10", "starting_structure": "a calculated one, made by putting other elements into a structure from the Materials Project or the Crystallography Open Database and relaxing it with the learned potential PET-OMat"}, "values": {"mean_charges_e": {"Cs": 0.82, "Rb": 0.83, "I": -0.82, "Br": -0.84}, "mean_basin_volumes_Å3": {"Cs": 41.3, "Rb": 30.8, "I": 63.3, "Br": 50.4}}, "ground_state": {"method": "r²SCAN+rVV10", "program": "our DFT code", "energy_above_hull_meV_per_atom": 24, "magnetic_order": "none"}, "notes_on_the_results": {"notes": ["The basins leave out 3% of the cell, where the density is under 0.001 electrons per bohr³."]}, "run_times": {"this_property": ["Our DFT code, r²SCAN+rVV10 single point with Bader charges (6 atoms, 128 k-points): 22 s on 4 vCPUs (Intel Xeon)."]}}